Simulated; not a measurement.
{"formula": "Ag2InGaTe4", "space_group": "I-4", "property": "point defect", "of": {"defect": "Ga vacancy"}, "method": {"name": "r²SCAN+rVV10 supercell at one k-point, searched from several starting structures in PBEsol, corrected for its size, and set against HSE06's band edges", "program": "VASP 6.6.1, with our DFT code for the band edges and the permittivity, and pydefect 0.10.1 for the correction", "known_error": "This sort of defect wasn't checked systematically, but donors' levels deeper than 0.1 eV were 0.4 eV from measured ones on average, and anion vacancies' 0.6 eV; formation energies were 0.5 eV off for Schottky and Frenkel pairs, nearly all in halides, and a like calculation of neutral oxygen vacancies was 0.8 eV off."}, "notes": ["Charges from +1 to −3 were calculated, in a supercell of 48 atoms whose images lie 11.9 Å apart. There, at one mean-value k-point, away from Γ, VASP relaxed 23 defect structures with PBEsol, and then, with r²SCAN+rVV10, the best at each charge that the defect held. A relaxation stops, often at its first step in the second functional, once it is predicted to gain under 4 meV more in the first or 8 meV in the second, and that gain is counted. One that runs out of steps may have up to 50 meV left. The size correction (after Kumagai and Oba) uses a static permittivity of 11.9 to 12.5 by axis.", "At a charge of −1 or above, the vacancy's holes can bond the anions around it in many ways. So further starting structures brought those anions together, or moved one towards the empty site. The most promising new structures, if any, were also relaxed in r²SCAN+rVV10, and count where it finds them clearly lower. A still lower one isn't ruled out.", "The remaining notes are on the crystal's structure and ground state.", "r²SCAN+rVV10 puts Cu's and Ag's filled d levels too high, so such a compound's gap is typically 0.6 to 1.1 eV too narrow, and can close.", "With spin–orbit coupling a gap in r²SCAN+rVV10 is usually too narrow, so it needn't be nearer the real one than the gap without."], "values": {"host_band_gap_eV": 1.13, "stable_charges": [0, -1, -3], "further_charges_may_be_stable": true, "transition_levels": [{"charges": "0/-1", "above_valence_band_eV": 0.07, "below_conduction_band_eV": 1.06, "kind": "probably a shallow acceptor"}, {"charges": "-1/-3", "above_valence_band_eV": 0.7, "below_conduction_band_eV": 0.43}], "formation_energy_with_fermi_level_at_valence_band_top_eV": {"+1": 2.04, "0": 1.93, "-1": 2.0, "-2": 2.71, "-3": 3.39}, "formation_energy_with_fermi_level_in_mid_gap_eV": 1.43, "growth_for_these_energies": {"favours_the_defect": "most", "chemical_potentials_from_elements_at_0_K_eV": {"Ga": -1.08}, "in_equilibrium_with": ["elemental Te", "solid AgGaTe₂ from the Materials Project", "solid Ag₂Te from the Materials Project"]}, "opposite_growth": {"chemical_potentials_from_elements_at_0_K_eV": {"Ga": -0.46}, "in_equilibrium_with": ["elemental Ag", "solid AgGaTe₂ from the Materials Project", "solid GaTe from the Materials Project"], "adds_to_formation_energy_eV": 0.62}, "unpaired_electrons": {"0": 1, "-1": 0, "-3": 0}, "capture_of_a_carrier": {"charge_before": -3, "captures": "hole", "zero_phonon_line_eV": 0.69, "relaxation_energy_eV": 0.05, "mean_phonon_energy_meV": null, "huang_rhys_factor": null, "classical_barrier_to_nonradiative_capture_eV": null, "emission_peak_if_radiative_eV": 0.63, "emission_width_at_300_K_eV": 0.12}}, "structure": {"cell": {"a": 6.398, "c": 12.418}, "sites": [["Ag", "2a", 0, 0, 0], ["Ag", "2c", 0, 0.5, 0.25], ["In", "2b", 0, 0, 0.5], ["Ga", "2d", 0, 0.5, 0.75], ["Te", "8g", 0.2373, 0.2573, 0.8697]], "relaxed_in": "r²SCAN+rVV10", "starting_structure": "a calculated one from the Materials Project"}, "ground_state": {"method": "r²SCAN+rVV10", "program": "our DFT code", "energy_above_hull_meV_per_atom": 2, "magnetic_order": "none"}, "notes_on_the_results": {"notes": ["Aligned by the mean electrostatic potential, HSE06's valence-band top lies 0.27 eV below r²SCAN+rVV10's, and its conduction-band bottom 0.20 eV above r²SCAN+rVV10's, whose gap is 0.67 eV with the supercell's settings. These values leave out spin–orbit coupling, which narrows the ground state's gap by 0.19 eV. Unless it is said below, a deep level stays put while those edges move, so its depth changes by that edge's shift.", "The level (−1/−3) takes more than one electron at once, but there the charge −2 lies 0.01 eV higher, so near that a negative U isn't shown. No positive state was found to be stable in the gap (though the crossing (+1/0) lies only 0.12 eV inside the valence band). At a charge of 0 the hole has a wide orbital made of the band's own states, so that hole's energy is counted from the valence-band top, and moves with it from r²SCAN to HSE06.", "At a charge of −3, its 4 nearest Te (at first 2.63 Å away) move about 0.25 Å inwards. At a charge of −1, its 4 nearest Te (at first 2.63 Å away) move by 0.1 to 0.6 Å inwards, and two Te have formed a bond of 2.90 Å. At a charge of 0, with one unpaired electron and 37% of the atoms' spin on two Te, its 4 nearest Te (at first 2.63 Å away) move by 0.1 to 0.6 Å inwards, and two Te have formed a bond of 2.90 Å.", "At a charge of +1 it or the atoms near it can rearrange, but the best such structure that was found misses being stable by 0.12 eV where it comes nearest: one Te atom nearby moves 1.9 Å towards the site, and then has 3 Te at 2.88 to 3.39 Å and 1 In at 3.10 Å.", "These energies put the crystal 2 meV per atom above its competing phases of other formulas, which is within the functional's error, so it is taken as level with them, which narrows the chemical potentials' range or fixes them.", "At a charge of −3 the defect can capture a hole from the valence-band top, which frees 0.69 eV. The atoms then move, by 2.0 amu^½ Å in mass-weighted distance, and give 0.05 eV to phonons, so the emission peaks at 0.63 eV. They relax too little within the cell for the phonons' energy to be told from noise, but by a classical estimate the band is 0.12 eV wide at half its height at 300 K. As it came, that energy is 17 meV, for a Huang–Rhys factor of 3.3, which is only for information. The two states' parabolas cross 1.8 eV up, which is the classical barrier to capture without light. Any error in HSE06's gap passes into these energies. This capture is at the level (−2/−3), 0.69 eV above the valence-band top and 0.45 eV below the conduction-band bottom. That isn't among the levels above, since the state at a charge of −2 misses being stable by 0.01 eV where it comes nearest. In that state, with one unpaired electron and 35% of the atoms' spin on two Te, its 4 nearest Te (at first 2.63 Å away) move about 0.25 Å inwards. With so little relaxation the barrier can't be told from noise either. In our tests in GaN, this method's emission peaks were 0.15 to 0.9 eV too low.", "The level (0/−1) is probably shallow, since nearly all of its depth is the correction for the cell's size. The size correction reaches 1.6 eV, so the energy at a charge of −3 is less sure. Only the nearest neighbours are listed, so longer bonds may be left out."]}, "run_times": {"this_property": ["Our DFT code, r²SCAN single point, 2 runs (8 atoms): 10 s (36 k-points) and 18 s (144 k-points) on 4 vCPUs (AMD EPYC).", "Our DFT code, r²SCAN single point with band energies, 3 runs (8 atoms): from 9 s (75 k-points, bands at 4 k-points) to 27 s (5×5×5 k-mesh, bands at 80 k-points) on 4 vCPUs (AMD EPYC), summing to 49 s.", "Our DFT code, HSE06 single point, 2 runs (8 atoms, 75 k-points): 35 to 38 s each on 16 vCPUs (AMD EPYC).", "Our DFT code, r²SCAN DFPT Γ-point phonons, permittivity and Born charges with their ground state (8 atoms, 144 k-points, further k-points of its own for the field's response): 1.9 min on 16 vCPUs (AMD EPYC).", "pydefect, finite-size charge corrections, 29 runs: 2 to 4 s each on 4 vCPUs, summing to 62 s.", "Its runs, timed or not, include those on the perfect crystal, and any on an element, but not those behind its hull of competing phases."]}}